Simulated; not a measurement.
{"formula": "Bi2FeGaO6", "space_group": "Cm", "property": "band gap and magnetic moments under pressure", "method": {"name": "r²SCAN+U (U = 2.5 eV on Fe), from cells of slightly less and more volume with the shape and atoms relaxed, at 0 K", "program": "dft", "known_error": "In our tests of r²SCAN on nine mostly stiff crystals without moments, the gap's dE/d ln V was on average 1.0 eV from the measured one and its dE/dP 7 meV per GPa, though a soft crystal's error per GPa can be many times that, and those tests say nothing of a magnet's slopes."}, "notes": ["The slopes leave out spin–orbit coupling, which can change them.", "The remaining notes are on the crystal's structure and ground state.", "In our tests on oxides, the gap in r²SCAN with a U missed measured ones by 0.5 eV on average, and was about as often too wide as too narrow.", "With spin–orbit coupling a gap in r²SCAN+U is usually too narrow, so it needn't be nearer the real one than the gap without.", "r²SCAN+U can choose the wrong magnetic order, or give one to a crystal that really has none."], "caution": "Some of these results are doubtful; see the notes after them.", "structure": {"cell": {"a": 9.554, "b": 7.333, "c": 3.809, "beta": 93.58}, "sites": [["Bi", "4b", 0, 0.2497, 0], ["Fe", "2a", 0.285, 0, 0.4309], ["Ga", "2a", 0.7839, 0, 0.4304], ["O", "2a", 0.092, 0, 0.3791], ["O", "2a", 0.3503, 0, 0.9337], ["O", "2a", 0.5923, 0, 0.3797], ["O", "2a", 0.8481, 0, 0.93], ["O", "4b", 0.3571, 0.2542, 0.4254]], "relaxed_in": "r²SCAN+U (U = 2.5 eV on Fe)", "starting_structure": "a calculated one from the Alexandria database"}, "values": {"gap_slope_with_pressure_meV_per_GPa": -12.8, "gap_slope_with_log_volume_eV": 1.0, "least_direct_gap_slope_with_log_volume_eV": 1.0, "log_moment_slope_with_log_volume": 0.07, "hydrostatic_bulk_modulus_GPa": 78.2}, "ground_state": {"method": "r²SCAN+U", "program": "dft", "energy_above_hull_meV_per_atom": 21, "band_gap_eV": 2.47, "band_gap_with_spin_orbit_eV": 2.2, "magnetic_order": "antiferromagnetic"}, "notes_on_the_results": {"notes": ["With 2% less and more volume (steps of 0.02 in ln V), and the shape and atoms relaxed, in the same magnetic order, the pressure changes by +1.65 and −1.48 GPa, which is a bulk modulus of 78.2 GPa. Each 1% of volume changes a by 0.61%, b by 0.04% and c by 0.38%, and the angles too.", "The r²SCAN+U gap changes by −23 meV when squeezed and by +18 meV when stretched, so dE/d ln V is 1.00 eV and dE/dP is −12.8 meV per GPa.", "The gap stays direct, so the least direct gap has nearly the same slope.", "The integral of the spin density's size, which is 0.48 μB per atom, changes by −0.14% when squeezed and by +0.14% when stretched, so d ln m/d ln V is 0.07.", "Its elastic constants didn't settle whether the structure is mechanically stable, and these results are for it with its symmetry kept."]}, "run_times": {"this_property": ["r²SCAN+U relaxation in a fixed cell, 9 runs (20 atoms, 144 k-points, spin-polarised): from 31 s (2 steps) to 67 s (6 steps) on 16 vCPUs (AMD EPYC), summing to 7.2 min.", "r²SCAN+U single point with band energies, 3 runs (20 atoms, 144 k-points, bands at 50 k-points, spin-polarised): 28 to 34 s each on 16 vCPUs (AMD EPYC), summing to 95 s.", "Together these used 2.3 vCPU-hours."]}}